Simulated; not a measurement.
{"formula": "La2Pd7In12", "space_group": "P-6", "property": "plasma frequency and Fermi velocity", "method": {"name": "r²SCAN", "program": "The DFT code and BoltzTraP2 26.3.1", "known_error": "In our tests on 28 metals, its plasma frequencies missed the measured ones by 13% in the median and were mostly too high, most of all in the magnets Fe and FeSn, at 1.7 and 2.6 times the measured."}, "notes": ["BoltzTraP2 interpolated the bands from 154 irreducible k-points. The sums over the Fermi surface are at 300 K, without spin–orbit coupling. The plasma frequency is Drude's, unscreened. All electrons are taken to have one mean free path λ, which isn't calculated. Correlations that make electrons heavier are left out."], "values": {"plasma_frequency_eV": 3.3, "rms_fermi_velocity_1e5_m_per_s": 5.53, "resistivity_times_mean_free_path_1e-16_ohm_m2": 26.9, "lowest_plasma_frequency_eV": 2.18, "highest_plasma_frequency_eV": 4.82, "resistivity_times_mean_free_path_along_best_axis_1e-16_ohm_m2": 13.4, "resistivity_times_mean_free_path_along_worst_axis_1e-16_ohm_m2": 54.5}, "structure": {"cell": {"a": 10.782, "c": 4.452}, "sites": [["La", "1a", 0, 0, 0], ["La", "1d", "1/3", "2/3", 0.5], ["Pd", "1e", "2/3", "1/3", 0], ["Pd", "3j", 0.0327, 0.4554, 0], ["Pd", "3k", 0.2456, 0.2311, 0.5], ["In", "3j", 0.1412, 0.7447, 0], ["In", "3j", 0.3746, 0.1942, 0], ["In", "3k", 0.0263, 0.2794, 0.5], ["In", "3k", 0.5415, 0.4198, 0.5]], "relaxed_in": "r²SCAN", "starting_structure": "a calculated one from the Alexandria database"}, "ground_state": {"method": "r²SCAN", "program": "dft", "energy_above_hull_meV_per_atom": 38, "magnetic_order": "none"}, "notes_on_the_results": {"notes": ["The plasma frequency is 2.18 eV in the ab plane and 4.82 along c, with a root mean square of 3.30. On their own k-mesh, these sums have 0.29 states per eV and atom at the Fermi level.", "The resistivity times λ is 54.5 × 10⁻¹⁶ Ω m² in the ab plane and 13.4 along c, with a harmonic mean of 26.9."]}, "run_times": {"this_property": ["r²SCAN single point with band energies, 5 runs (21 atoms, 144 k-points): from 32 s (bands at 30 k-points) to 5.3 min (bands at 320 k-points) on 16 vCPUs (Intel Xeon), summing to 12 min.", "BoltzTraP2, band interpolation and Boltzmann transport, 3 runs (21 atoms, 10 bands): from 4 s (30 irreducible k-points) to 4 s (154 irreducible k-points) on 4 vCPUs (AMD EPYC), summing to 12 s.", "Together these used 3.3 vCPU-hours."]}}